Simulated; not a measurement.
{"formula": "FrPbBiCl6", "space_group": "P312", "property": "Bader charges", "method": {"name": "r²SCAN+rVV10, with Bader's analysis of the density", "program": "our DFT code", "known_error": "In our tests on over 100 crystals, our DFT code's and VASP's mean charges of an element differed by 0.01 e in the median, and by about 0.3 e at most, in perchlorates, where our DFT code's match a calculation with all the electrons."}, "notes": ["A Bader charge is not an oxidation state: in a salt it's usually smaller, and in an alloy it also counts how the atoms share the space.", "Our own script averages the atoms' charges, and gives any maximum of the density on a bond between two like atoms of a non-metal or metalloid to those atoms.", "The values leave out spin–orbit coupling.", "The remaining notes are on the crystal's structure and ground state.", "Nearly all the compounds of Fr from which the hull is built are copies of like elements' compounds, so a missing competing phase is likelier than usual.", "Without spin–orbit coupling, the gap in r²SCAN+rVV10 of a compound of Pb, Bi or Po can be far wider than the real one, as it is in PbTe and Bi₂Te₃.", "With spin–orbit coupling a gap in r²SCAN+rVV10 is usually too narrow, so it needn't be nearer the real one than the gap without."], "structure": {"cell": {"a": 7.366, "c": 7.393}, "sites": [["Fr", "1a", 0, 0, 0], ["Pb", "1d", "1/3", "2/3", 0.5], ["Bi", "1f", "2/3", "1/3", 0.5], ["Cl", "6l", 0.3915, 0.0171, 0.7186]], "relaxed_in": "r²SCAN+rVV10", "starting_structure": "a guess, made by putting other elements into another crystal's structure, with its cell estimated from like compounds, by learned potentials and a fit to DFT's volumes"}, "values": {"mean_charges_e": {"Fr": 0.91, "Pb": 1.34, "Bi": 1.77, "Cl": -0.67}, "mean_basin_volumes_Å3": {"Fr": 45.1, "Pb": 24.6, "Bi": 20.5, "Cl": 36.1}}, "ground_state": {"method": "r²SCAN+rVV10", "program": "our DFT code", "energy_above_hull_meV_per_atom": 71, "magnetic_order": "none"}, "notes_on_the_results": {"notes": ["The basins leave out 12% of the cell, where the density is under 0.001 electrons per bohr³."]}, "run_times": {"this_property": ["Our DFT code, r²SCAN+rVV10 single point with Bader charges (9 atoms, 5×5×5 k-mesh): 25 s on 4 vCPUs (AMD EPYC)."]}}